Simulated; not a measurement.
{"formula": "Fe3Rh2", "space_group": "P4/mmm", "property": "magnetocrystalline anisotropy and orbital moments", "method": {"name": "r²SCAN with spin–orbit coupling, in the projected form, by second variation, summed by tetrahedra", "program": "dft", "known_error": "On 20 ferromagnetic metals in our tests, given their measured structures and orders, it had the measured easy direction for 16 and the anisotropy constant within a factor of two for 10, but another order can reverse its sign. r²SCAN has no unique form for spins that can tilt. On 60 random magnets with small cells, in the DFT code but with smearing, older PAW data and coarser k-meshes, the spin–orbit part in its multicollinear form, which we trust less, differed from the projected form's by a median of 21%, and had the other sign for 6. In the projected form, second variation came within 10% of self-consistent runs for 56 of the 58 of those that had both."}, "notes": ["The anisotropy is for 0 K, and includes the dipolar energy. We haven't tested the orbital moments against measurements.", "An element's sites are numbered as they come in the structure.", "The remaining notes are on the crystal's structure and ground state.", "r²SCAN puts the magnetic metals Cr, Fe and Co too low in energy beside many of their compounds, so one that has been made can seem unstable, most of all where that element is among its competing phases.", "r²SCAN can give a metal moments that are too large, or that the real one lacks, and can choose the wrong order."], "caution": "The crystal's structure or ground state is in some doubt; see the notes after the results.", "values": {"anisotropy_constant_MJ_per_m3": -0.19, "anisotropy_energy_meV_per_magnetic_atom": -0.026, "easy_plane_at_right_angles_to": "c", "direction_is_clear_of_the_k_point_error": true, "field_that_turns_it_out_of_the_plane_T": 0.23, "spin_magnetisation_T": 2.05, "orbital_moments_μB": {"spins along c": {"Fe1": 0.067, "Fe2": 0.057, "Fe3": 0.068, "Fe4": 0.057, "Rh1": 0.066, "Rh2": 0.065}, "spins along a": {"Fe1": 0.067, "Fe2": 0.053, "Fe3": 0.068, "Fe4": 0.06, "Rh1": 0.067, "Rh2": 0.066}}}, "measured": ["Measured on Fe0.6Rh0.4 (alloy): saturation moment per atom 2.26 μB (0 K)."], "structure": {"cell": {"a": 2.964, "c": 14.884}, "sites": [["Fe", "1a", 0, 0, 0], ["Fe", "1d", 0.5, 0.5, 0.5], ["Fe", "2g", 0, 0, 0.2044], ["Fe", "2g", 0, 0, 0.4074], ["Rh", "2h", 0.5, 0.5, 0.1017], ["Rh", "2h", 0.5, 0.5, 0.3043]], "relaxed_in": "r²SCAN", "starting_structure": "a calculated one from the Alexandria database"}, "ground_state": {"method": "r²SCAN", "program": "dft", "energy_above_hull_meV_per_atom": 7, "magnetic_order": "ferromagnetic"}, "notes_on_the_results": {"notes": ["Spin–orbit coupling is added to the collinear state by second variation. In r²SCAN the spin moments within atomic spheres are Fe1 3.44, Fe2 2.76, Fe3 3.44, Fe4 3.18, Rh1 1.11, Rh2 1.05 μB. The magnetic atoms are taken to be those of Fe1, Fe2, Fe3 and Fe4.", "The spins lie in the plane at right angles to c. Along c they cost 0.0255 meV per magnetic atom more, so K = −0.188 MJ/m³, to within about 0.028 from the k-points and how they are summed.", "In meV per magnetic atom, the energy along a less that along c is made of −0.0104 from spin–orbit coupling in second variation with smearing, −0.0075 from removing the smearing and −0.0076 from the dipolar fields between the atoms (without a sample's shape). Half the change in each element's spin–orbit energy is Fe −0.0151, Rh +0.0053. That splits what two elements cause together equally between them, and would add up to the first part if second order were exact. The shares leave out what removing the smearing adds, so they are at best a rough guide to which element causes the anisotropy.", "Orbital moments are means over a site's atoms, projected on orthogonalised (Löwdin) atomic orbitals, in second variation, and positive where parallel to the atom's spin.", "As a magnet it has no easy axis, and so no magnetic hardness.", "The dipolar part is summed over the spin density of the run without spin–orbit coupling. It leaves out each atom's field on itself, taking an atom to be all the points that lie nearest to it. With touching spheres as the atoms, it would be −0.0074 meV per magnetic atom, in place of −0.0076.", "In its projected form, r²SCAN sees the spin density only along the direction that is being tested, so a tilt of the spins away from that direction has no exchange field.", "The finest k-mesh has 4,056 points. The directions' energies are summed on it by tetrahedra, which have no smearing but converge more slowly with the k-mesh. The density, the spin and orbital moments and the elements' shares have a Gaussian smearing of 0.1 eV. The PAW data and the cutoff, of 561 eV, are the defaults of the DFT code.", "The remaining notes are on the crystal's structure and ground state.", "The ground state leaves out spin–orbit coupling, which is strong on Rh, and can change or remove the moments, and with them the order and any gap."]}, "run_times": {"this_property": ["r²SCAN single point (10 atoms, 507 k-points, spin-polarised): 37 s on 4 vCPUs (Intel Xeon).", "NumPy and SciPy, dipolar sum over the spin density: 6 s on 4 vCPUs (Intel Xeon).", "r²SCAN single point with force-theorem magnetic anisotropy, continued from the converged state (10 atoms, 507 k-points, 4,056-point k-mesh for the non-self-consistent bands, spin-polarised): 6.6 min on 4 vCPUs (Intel Xeon).", "Together these used 29 vCPU-minutes."]}}